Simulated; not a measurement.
{"material": "amorphous In₁₅Se₆₆S₁₉", "nominal_atomic_percent": {"In": 15.0, "S": 19.0, "Se": 66.0}, "how_its_cells_were_made": "A learned potential (a NEP) cooled 6 melts of about 100 atoms (starting temperature 1200 K) at 0.7 K/ps, under 0.3 GPa, and another, PET-MAD, annealed them. VASP, in r²SCAN+rVV10 without spin, then relaxed each glass's atoms and volume at 0 K. The melts were cooled under a load, which was chosen to bring six trial glasses near their measured densities. So fast a quench leaves more disorder than a real glass has, and the composition may really crystallise or unmix.", "remarks": ["Some of these results are doubtful; see the notes after them."], "cell": "Number 3 of 5. One cell's values scatter about the glass's.", "atoms_in_the_cell": {"In": 14, "S": 19, "Se": 65}, "structure": {"method": "A learned potential's quench, last relaxed in r²SCAN+rVV10 by our DFT code.", "cubic_cell_side_angstrom": 14.101, "positions_angstrom": {"In": [[7.85, 1.42, 9.96], [9.0, 8.86, 7.81], [7.65, 0.52, 6.63], [0.54, 2.31, 9.96], [7.46, 3.06, 13.68], [8.76, 5.79, 6.26], [11.26, 1.12, 8.17], [1.06, 14.04, 6.74], [11.11, 2.47, 11.64], [11.55, 4.96, 8.39], [12.68, 7.68, 5.95], [10.92, 13.65, 4.86], [1.4, 3.67, 6.74], [3.94, 1.65, 8.15]], "S": [[2.59, 3.74, 8.92], [4.01, 9.43, 6.54], [0.81, 7.21, 6.84], [2.79, 6.2, 1.8], [8.91, 9.0, 2.07], [3.09, 8.79, 11.57], [13.0, 8.36, 3.52], [5.01, 8.37, 2.67], [0.99, 10.27, 9.1], [1.76, 2.26, 12.42], [0.78, 8.79, 0.31], [12.85, 4.23, 2.81], [5.88, 10.39, 13.47], [2.64, 1.68, 5.82], [10.08, 3.19, 9.41], [13.3, 2.9, 7.78], [2.0, 11.92, 5.72], [11.61, 3.09, 13.98], [6.4, 9.07, 10.28]], "Se": [[1.45, 0.79, 1.96], [9.01, 6.43, 8.78], [4.26, 0.93, 0.55], [11.87, 8.52, 12.64], [12.06, 13.15, 13.78], [4.91, 1.18, 11.06], [0.73, 9.52, 3.51], [5.69, 4.72, 10.86], [7.76, 11.81, 3.73], [9.91, 5.91, 0.4], [4.55, 10.44, 3.14], [2.3, 12.77, 2.56], [1.01, 10.89, 13.55], [9.94, 1.8, 5.77], [7.67, 10.56, 9.22], [13.29, 0.69, 2.88], [0.1, 10.96, 5.29], [8.07, 7.18, 1.15], [12.52, 0.57, 10.57], [12.87, 11.93, 1.58], [7.47, 5.26, 12.29], [8.61, 3.05, 1.91], [5.48, 5.16, 4.69], [11.47, 9.6, 7.3], [13.27, 2.58, 4.26], [9.83, 8.48, 3.98], [2.96, 0.52, 12.53], [2.89, 11.75, 0.48], [7.09, 8.92, 12.35], [5.19, 13.25, 7.82], [13.46, 4.24, 11.46], [3.07, 10.13, 9.86], [2.32, 4.12, 2.36], [0.04, 12.0, 10.11], [13.34, 6.02, 9.92], [3.75, 5.33, 12.08], [8.63, 12.27, 0.58], [7.47, 3.95, 5.05], [7.49, 14.07, 3.03], [10.42, 1.75, 1.16], [1.09, 5.7, 5.2], [10.34, 11.8, 13.02], [6.8, 12.4, 13.25], [11.79, 11.32, 10.31], [0.04, 7.71, 12.68], [0.25, 3.86, 1.25], [8.78, 12.14, 5.82], [7.93, 8.17, 5.4], [3.3, 7.28, 3.69], [5.34, 7.86, 7.42], [5.95, 0.72, 4.61], [1.94, 0.12, 9.19], [2.66, 6.78, 10.65], [11.36, 5.41, 5.79], [4.62, 5.72, 6.8], [11.04, 11.83, 3.0], [6.5, 2.65, 8.12], [5.39, 10.71, 5.34], [5.77, 13.28, 10.11], [8.7, 1.18, 12.35], [11.76, 9.08, 9.84], [12.67, 13.27, 6.84], [9.18, 13.63, 8.75], [4.92, 3.1, 0.25], [10.4, 6.7, 12.34]]}}, "density": {"method": "The volume that VASP's r²SCAN+rVV10 gave after the learned potential's quench.", "known_error": "It was about 4% under the measured density in 32 chalcogenide glasses and films.", "g_per_cm3": 4.35}, "thermal_conductivity": {"method": "Calculated by the harmonic theory of Allen and Feldman, in r²SCAN+rVV10 without spin, by our plane-wave PAW DFT code. That relaxed the cell's atoms again at its volume, to 0.003 eV/Å, and found its force constants by perturbation theory, at 300 eV and Γ. They were interpolated to 4×4×4 wavevectors. The long-ranged forces of the Born charges are left out in this cell, where the filled and empty levels at that k-point, which may be a defect's, lie within 0.5 eV, and the levels there are smeared by 0.05 eV. A mode's diffusivity sums its couplings to the others by the heat flux, and we gave that sum's delta function a Gaussian's standard deviation of 0.39 meV, which is four spacings of the lower half of the modes. The modes have Bose–Einstein statistics, and the structure is frozen at every temperature. Anharmonicity, the long free paths of sound waves, any electrons' heat and a film's interfaces are left out.", "known_error": "It usually reads low, and it failed its check on changes. For about 35 chalcogenide glasses and films at room temperature, it gave a median of about 0.75 of the measured value, and 0.6 to 1.15 for eight in ten. Most bulk selenides read about 0.7, as did Ge₂Sb₂Te₅, the best-measured film, while one laboratory's films and two Te-rich glasses mostly read high. It followed the changes among bulk Ge–Ga–Se glasses, but among like tellurides it did worse than assuming none. Other temperatures are unchecked, and many such glasses soften or crystallise below 600 K.", "at_300_k_w_per_m_k": 0.149, "along_x_y_and_z_at_300_k_w_per_m_k": [0.167, 0.138, 0.141], "by_temperature_w_per_m_k": {"100 K": 0.138, "150 K": 0.144, "200 K": 0.147, "250 K": 0.148, "300 K": 0.149, "400 K": 0.149, "500 K": 0.15, "600 K": 0.15}}, "notes_on_the_results": {"remarks": ["1 of the 6 melts ended with crystallites or stacked layers, and is left out."]}, "run_times": ["r²SCAN+rVV10 relaxation, perturbation theory and Allen–Feldman sums in our DFT code (98 atoms): 768 s on 16 vCPUs (AMD EPYC)."]}